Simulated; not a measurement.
{"formula": "ScZrGe2", "space_group": "P2/c", "property": "Bader charges", "method": {"name": "r²SCAN, with Bader's analysis of the density", "program": "our DFT code", "known_error": "In our tests on over 100 crystals, our DFT code's and VASP's mean charges of an element differed by 0.01 e in the median, and by about 0.3 e at most, in perchlorates, where our DFT code's match a calculation with all the electrons."}, "notes": ["A Bader charge is not an oxidation state: in a salt it's usually smaller, and in an alloy it also counts how the atoms share the space.", "Our own script averages the atoms' charges, and gives any maximum of the density on a bond between two like atoms of a non-metal or metalloid to those atoms.", "Electrons between the atoms, as in an electride, count as an atom's unless the density has a maximum there."], "structure": {"cell": {"a": 5.459, "b": 5.464, "c": 10.525, "beta": 105.21}, "sites": [["Sc", "4g", 0.1959, 0.1263, 0.1372], ["Zr", "4g", 0.3099, 0.3782, 0.8635], ["Ge", "4g", 0.1683, 0.3744, 0.5919], ["Ge", "4g", 0.3278, 0.1227, 0.4089]], "relaxed_in": "r²SCAN", "starting_structure": "a calculated one from the Alexandria database"}, "values": {"mean_charges_e": {"Sc": 1.47, "Zr": 1.35, "Ge": -1.41}, "mean_basin_volumes_Å3": {"Sc": 11.7, "Zr": 15.9, "Ge": 24.1}}, "ground_state": {"method": "r²SCAN", "program": "our DFT code", "energy_above_hull_meV_per_atom": 4, "magnetic_order": "none"}, "run_times": {"this_property": ["Our DFT code, r²SCAN single point with Bader charges (16 atoms, 324 k-points): 26 s on 16 vCPUs (AMD EPYC)."]}}